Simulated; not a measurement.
{"formula": "CaEu2Cu2O6", "space_group": "C2/c", "property": "magnetic ground state among collinear orders", "method": {"name": "r²SCAN+U (U = 3 eV on Cu)", "program": "dft", "known_error": "It can choose the wrong order, or give one to a crystal that really has none, and on three antiferromagnets of divalent Cu in our tests, r²SCAN with a U made the strongest coupling 1.3 to 1.9 times the measured one. Its competing phases and elements may have used any of our builds. Put on one zero, their energies agreed within 0.13 meV per atom in nine of ten, but about one magnetic run in fifty ended in another state."}, "notes": ["The moments are spins alone, and a site's is that within a sphere whose radius is about 0.4 of its atom's shortest bond.", "A label such as O1 counts that element's sites, in the structure's order.", "The polarisation is averaged over about 0.1 eV.", "r²SCAN can make the volume of a compound of divalent Eu 5% too small. It also binds trivalent Eu too weakly, by about 0.6 eV for each Eu atom beyond its usual error, in our test against measurement."], "caution": "Some of these results are doubtful; see the notes after them.", "values": {"magnetic_order": "ferromagnetic", "kind_of_order_is_decided_in_this_method": false, "net_moment_μB_per_formula_unit": 14.0, "magnetisation_T": 1.19, "site_moments_μB": {"Eu": 6.02, "Cu": 0.61, "O1": 0.11}, "spin_polarisation_at_fermi_level_percent": 100, "whole_band_gap_of_the_insulating_spin_eV": 2.59, "list_of_orders": [{"order": "parallel spins", "energy_meV_per_magnetic_atom": 0}, {"order": "spins opposed in none of the Cu–Cu pairs at 2.76 Å, half at 3.24 Å and none at 5.51 Å", "energy_meV_per_magnetic_atom": 2.3}, {"order": "spins opposed in none of the Cu–Cu pairs at 2.76 Å, all at 3.24 Å and none at 5.51 Å", "energy_meV_per_magnetic_atom": 3.0}, {"order": "spins opposed in none of the Cu–Cu pairs at 2.76 Å, all at 3.24 Å and all at 5.51 Å", "energy_meV_per_magnetic_atom": 9.4}, {"order": "spins opposed in all of the Cu–Cu pairs at 2.76 Å, none at 3.24 Å and none at 5.51 Å", "energy_meV_per_magnetic_atom": 16.9}, {"order": "Cu opposed to Eu", "energy_meV_per_magnetic_atom": 45}]}, "structure": {"cell": {"a": 15.362, "b": 6.139, "c": 6.094, "beta": 106.79}, "sites": [["Ca", "4e", 0, 0.0417, 0.25], ["Eu", "8f", 0.1958, 0.1869, 0.7196], ["Cu", "8f", 0.0818, 0.4091, 0.9963], ["O", "8f", 0.0417, 0.3014, 0.5391], ["O", "8f", 0.1251, 0.1139, 0.0317], ["O", "8f", 0.2031, 0.4861, 0.4803]], "relaxed_in": "r²SCAN+U (U = 3 eV on Cu)", "starting_structure": "a measured one from the Crystallography Open Database"}, "ground_state": {"method": "r²SCAN+U", "program": "dft", "energy_above_hull_meV_per_atom": 36}, "notes_on_the_results": {"notes": ["By their coarse meshes of k-points, the list's energies can be several meV off.", "Its Eu has a moment of about 6 μB, which marks it as trivalent, or nearly so. The real trivalent ion has no moment in its ground state, since its orbital moment, which is left out here, cancels its spin. r²SCAN+U also puts its one empty majority-spin 4f level at or just above the Fermi level, which closes any real gap or makes it far too narrow.", "The magnetic order is undecided, since the lowest states are too close to rank with confidence. One of them has opposed spins and no net moment, and the values are for another.", "This is the lowest state found from 54 collinear starts. The list's distances and energies, per Eu or Cu atom, are from rougher runs with fewer k-points, on the structure relaxed from parallel spins. With the full k-points, and relaxed only where that promised a gain, the best other state lies 2.3 meV per Eu or Cu atom higher. The list leaves out further states, from +9.6 up.", "The electrons with a U may settle in several states, and this is the lowest that a search found in this cell.", "It is a half-metal, with its gap in the minority spin. r²SCAN puts europium's filled 4f states too high, which often closes a gap, and then makes its magnetic order and spin polarisation unreliable. In that functional the crystal's electrons nearly fill whole bands, so the real one may well be a semiconductor."]}}